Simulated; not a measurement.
{"formula": "Sc5ZrP6", "space_group": "C2/m", "property": "relaxed structure and formation energy", "method": {"name": "r²SCAN", "program": "dft", "known_error": "On compounds other than oxides and halides in our tests, it missed measured formation enthalpies by 0.06 eV per atom and volumes by 1.6% on average. Its competing phases and elements may have used any of our builds. Put on one zero, their energies agreed within 0.13 meV per atom in nine of ten, but about one magnetic run in fifty ended in another state."}, "notes": ["A learned potential took the relaxation's first steps, and DFT finished it. No distortion of lower symmetry was looked for, except any that an order of spins or orbitals brings, so the crystal may be unstable against one.", "The hull is built from a list of measured and predicted phases of these elements, in the same method. Most of those were relaxed by a learned potential and then loosely by DFT, which in a few left the potential's cell as it was.", "In our tests the cohesive energies of 22 transition metals missed by 0.4 eV per atom on average, and a compound carries its elements' errors in proportion.", "The states at the Fermi level are averaged over about 0.1 eV.", "A label such as Sc1 counts that element's sites, in the structure's order.", "The formation energy is relative to hcp Sc (ferromagnetic in r²SCAN, unlike the real metal; the moments lower that metal by about 40 meV per Sc atom), ω-Zr (lower in r²SCAN than its usual form) and black P (measured enthalpies usually start from red P or else from white P, which lies higher).", "Our list of phases has no other structure of this formula, so none was compared."], "structure": {"cell": {"a": 6.501, "b": 11.257, "c": 6.502, "beta": 109.44}, "sites": [["Sc", "2a", 0, 0, 0], ["Sc", "4g", 0, 0.3332, 0], ["Sc", "4h", 0, 0.1667, 0.5], ["Zr", "2d", 0, 0.5, 0.5], ["P", "4i", 0.2504, 0, 0.7497], ["P", "8j", 0.2502, 0.1665, 0.25]], "relaxed_in": "r²SCAN", "before_relaxation": {"source": "a calculated one from the Alexandria database", "space_group": "C2/m", "cell": {"a": 6.497, "b": 11.239, "c": 6.496, "beta": 109.46}, "sites": [["Sc", "2a", 0, 0, 0], ["Sc", "4g", 0, 0.3335, 0], ["Sc", "4h", 0, 0.1667, 0.5], ["Zr", "2d", 0, 0.5, 0.5], ["P", "4i", 0.2498, 0, 0.7501], ["P", "8j", 0.2497, 0.1668, 0.2496]]}}, "values": {"formation_energy_eV_per_atom": -1.687, "energy_above_hull_meV_per_atom": 0, "cohesive_energy_eV_per_atom": 5.53, "band_gap_eV": 0.0, "states_at_fermi_level_per_eV_per_atom": 0.17, "unenhanced_sommerfeld_coefficient_mJ_per_K2_per_mol_of_atoms": 0.4, "density_g_per_cm3": 3.71, "volume_Å3_per_atom": 18.7, "magnetic_order": "none", "dimensions_of_bonding": 3, "is_polar": false, "nearest_neighbours_Å": {"Sc–P": 2.65, "Zr–P": 2.65}, "neighbours": {"Sc1": "6 P (4 at 2.65 and 2 at 2.66 Å) [ScP₆ octahedron]", "Sc2": "6 P (4 at 2.65 and 2 at 2.66 Å) [ScP₆ octahedron]", "Sc3": "6 P (4 at 2.65 and 2 at 2.66 Å) [ScP₆ octahedron]", "Zr": "6 P at 2.65 Å [ZrP₆ octahedron]", "P1": "1 Zr at 2.65 Å and 5 Sc (4 at 2.65 and 1 at 2.66 Å)", "P2": "1 Zr at 2.65 Å and 5 Sc (3 at 2.65 and 2 at 2.66 Å)"}, "shortest_distances_of_other_pairs_Å": {"Sc–Sc": 3.75, "Sc–Zr": 3.75}, "lowest_mixture_of_other_formulas": [{"formula": "Sc4ZrP5", "space_group": "Immm", "share_of_atoms": 0.833, "formation_energy_eV_per_atom": -1.681, "structure_is_from": "Alexandria"}, {"formula": "ScP", "space_group": "Fm-3m", "share_of_atoms": 0.167, "formation_energy_eV_per_atom": -1.693, "structure_is_from": "the Materials Project"}], "energy_above_that_mixture_meV_per_atom": -4}, "notes_on_the_results": {"notes": ["Through their 6 P, Sc1 and Sc2 each share edges with 10 Sc and 2 Zr, and corners with 4 Sc (Sc–P–Sc 180°) and 2 Zr. Through its 6 P, Sc3 shares edges with 9 Sc and 3 Zr, and corners with 6 Sc (Sc–P–Sc 180°). Through its 6 P, Zr shares edges with 12 Sc, and corners with 6 Sc.", "The relaxed crystal is itself among the listed phases, one from Alexandria.", "No lower state came from starting with parallel spins."]}, "run_times": {"relaxation_and_ground_state": ["The learned potential PET-MAD, first guess at the structure, which DFT may not use (12 atoms): 13 s on 4 vCPUs (AMD EPYC).", "r²SCAN single point, 2 runs (12 atoms): 15 s (36 k-points, spin-polarised) and 16 s (160 k-points, light settings) on 4 vCPUs (AMD EPYC).", "r²SCAN single point, 3 runs (12 atoms): from 8 s (160 k-points, spin-polarised, light settings) to 13 s (448 k-points) on 16 vCPUs (AMD EPYC), summing to 30 s.", "r²SCAN relaxation (12 atoms, 192 k-points, 4 steps): 8 s on 16 vCPUs (AMD EPYC).", "r²SCAN single point with band energies (12 atoms, 6×6×6 k-mesh, bands at 282 k-points): 22 s on 16 vCPUs (AMD EPYC).", "Together these used 19 vCPU-minutes."]}}